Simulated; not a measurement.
{"formula": "Zr4C2As", "space_group": "Cmcm", "property": "relaxed structure and formation energy", "method": {"name": "r²SCAN", "program": "dft", "known_error": "On alloys and other crystals with few anions or none in our tests, it missed measured formation enthalpies by 0.05 eV per atom and volumes by 1.5% on average. Its competing phases and elements may have used any of our builds. Put on one zero, their energies agreed within 0.13 meV per atom in nine of ten, but about one magnetic run in fifty ended in another state."}, "notes": ["A learned potential took the relaxation's first steps, and DFT finished it. No distortion of lower symmetry was looked for, except any that an order of spins or orbitals brings, so the crystal may be unstable against one.", "The hull is built from a list of measured and predicted phases of these elements, in the same method. Most of those were relaxed by a learned potential and then loosely by DFT, which in a few left the potential's cell as it was.", "In our tests the cohesive energies of 22 transition metals missed by 0.4 eV per atom on average, and a compound carries its elements' errors in proportion.", "The states at the Fermi level are averaged over about 0.1 eV.", "A label such as Zr1 counts that element's sites, in the structure's order.", "Our list of phases has no other structure of this formula, so none was compared."], "values": {"formation_energy_eV_per_atom": -1.039, "energy_above_hull_meV_per_atom": 42, "cohesive_energy_eV_per_atom": 6.88, "band_gap_eV": 0.0, "states_at_fermi_level_per_eV_per_atom": 0.29, "unenhanced_sommerfeld_coefficient_mJ_per_K2_per_mol_of_atoms": 0.68, "density_g_per_cm3": 6.76, "volume_Å3_per_atom": 16.27, "magnetic_order": "none", "dimensions_of_bonding": 3, "is_polar": false, "nearest_neighbours_Å": {"Zr–C": 2.28, "Zr–As": 2.66}, "neighbours": {"Zr1": "4 C at 2.42 Å, 2 As at 3.17 Å and 12 Zr at 3.22 to 3.50 Å [ZrC₄As₂ octahedron]", "Zr2": "2 C at 2.30 Å (144° apart), 2 As at 2.66 Å and 10 Zr (4 at 3.23, 2 at 3.48 and 4 at 3.50 Å) [1 more As at 3.58 Å]", "Zr3": "3 C (1 at 2.28 and 2 at 2.32 Å), 2 As at 2.80 Å and 10 Zr at 3.07 to 3.48 Å", "C": "6 Zr at 2.28 to 2.42 Å", "As": "8 Zr (2 at 2.66, 4 at 2.80 and 2 at 3.17 Å)"}, "lowest_mixture_of_other_formulas": [{"formula": "Zr6C4As", "space_group": "Cmcm", "share_of_atoms": 0.524, "formation_energy_eV_per_atom": -1.064, "structure_is_by_analogy": true}, {"formula": "Zr3CAs", "space_group": "Cmcm", "share_of_atoms": 0.476, "formation_energy_eV_per_atom": -1.101, "structure_is_from": "Alexandria"}], "energy_above_that_mixture_meV_per_atom": 42}, "structure": {"cell": {"a": 3.475, "b": 11.195, "c": 11.707}, "sites": [["Zr", "4a", 0, 0, 0], ["Zr", "4c", 0, 0.4277, 0.25], ["Zr", "8f", 0, 0.2644, 0.6074], ["C", "8f", 0, 0.3641, 0.0628], ["As", "4c", 0, 0.1079, 0.25]], "relaxed_in": "r²SCAN", "before_relaxation": {"source": "a calculated one from the Alexandria database", "space_group": "Cmcm", "cell": {"a": 3.483, "b": 11.227, "c": 11.764}, "sites": [["Zr", "4a", 0, 0, 0], ["Zr", "4c", 0, 0.4274, 0.25], ["Zr", "8f", 0, 0.2644, 0.6076], ["C", "8f", 0, 0.3642, 0.0626], ["As", "4c", 0, 0.108, 0.25]]}}, "notes_on_the_results": {"notes": ["Through its 4 C and 2 As, Zr1 shares edges with 12 Zr, and corners with 10 Zr (Zr–C/As–Zr 135 to 175°). Through its 2 C and 2 As, Zr2 shares edges with 6 Zr, and corners with 12 Zr (Zr–C/As–Zr 81 to 169°). Through its 3 C and 2 As, Zr3 shares edges with 9 Zr, and corners with 11 Zr (Zr–C/As–Zr 89 to 175°).", "The formation energy is relative to ω-Zr (lower in r²SCAN than its usual form), graphite and black As (not its usual form).", "No lower state came from starting with parallel spins.", "Its electrons could fill whole bands, but these overlap the next by at least 1.39 eV."]}, "run_times": {"relaxation_and_ground_state": ["The learned potential PET-MAD, first guess at the structure, which DFT may not use (14 atoms): 13 s on 4 vCPUs (AMD EPYC).", "r²SCAN single point, 2 runs (14 atoms): 14 s (180 k-points, light settings) and 17 s (48 k-points, spin-polarised) on 4 vCPUs (AMD EPYC).", "r²SCAN single point, 3 runs (14 atoms): from 6 s to 12 s (both of those: 180 k-points, spin-polarised, light settings) on 16 vCPUs (AMD EPYC), summing to 30 s.", "r²SCAN relaxation (14 atoms, 192 k-points, 6 steps): 13 s on 16 vCPUs (AMD EPYC).", "r²SCAN single point with band energies (14 atoms, 192 k-points, bands at 198 k-points): 21 s on 16 vCPUs (AMD EPYC).", "Together these used 20 vCPU-minutes."]}}